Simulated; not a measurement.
{"formula": "Li2AgF4", "space_group": "C2/c", "property": "magnetic ground state among collinear orders", "method": {"name": "r²SCAN", "program": "dft", "known_error": "On insulators without a U in our tests, it told rightly whether a magnet has a net moment or is an antiferromagnet in 124 of 135, missed measured ordered moments by 0.4 μB on average, and gave an order to 9 of 22 that really have none. Its competing phases and elements may have used any of our builds. Put on one zero, their energies agreed within 0.13 meV per atom in nine of ten, but about one magnetic run in fifty ended in another state."}, "notes": ["The moments are spins alone, and a site's is that within a sphere whose radius is about 0.4 of its atom's shortest bond.", "A label such as F1 counts that element's sites, in the structure's order."], "caution": "Some of these results are doubtful; see the notes after them.", "values": {"magnetic_order": "antiferromagnetic", "kind_of_order_is_decided_in_this_method": true, "net_moment_μB_per_formula_unit": 0.0, "site_moments_μB": {"Ag": [0.57, -0.57], "F1": [0.09, -0.09], "F2": [0.1, -0.1]}, "list_of_orders": [{"order": "the ground state's order (spins opposed in none of the Ag–Ag pairs at 3.81 Å, all at 5.40 Å and all at 6.26 Å)", "energy_meV_per_magnetic_atom": -5.2}, {"order": "spins opposed in half of the Ag–Ag pairs at 3.81 Å, none at 5.40 Å and half at 6.26 Å", "energy_meV_per_magnetic_atom": -4.0}, {"order": "spins opposed in half of the Ag–Ag pairs at 3.81 Å, half at 5.40 Å and none at 6.26 Å", "energy_meV_per_magnetic_atom": -3.8}, {"order": "spins opposed in all of the Ag–Ag pairs at 3.81 Å, none at 5.40 Å and all at 6.26 Å", "energy_meV_per_magnetic_atom": -2.8}, {"order": "parallel spins", "energy_meV_per_magnetic_atom": 0}]}, "structure": {"cell": {"a": 11.107, "b": 5.766, "c": 4.976, "beta": 106.55}, "sites": [["Li", "4e", 0, 0.1275, 0.25], ["Li", "4e", 0, 0.6173, 0.25], ["Ag", "4c", 0.25, 0.25, 0], ["F", "8f", 0.1025, 0.3748, 0.1439], ["F", "8f", 0.1059, 0.123, 0.6622]], "relaxed_in": "r²SCAN", "starting_structure": "a calculated one from the Materials Project"}, "ground_state": {"method": "r²SCAN", "program": "dft", "energy_above_hull_meV_per_atom": 33}, "notes_on_the_results": {"notes": ["By their coarse meshes of k-points, the list's energies can be several meV off.", "Spins are parallel out to 4.98 Å, and opposed in all of the Ag–Ag pairs at 5.40 Å and in none at 5.77 Å. The spins form alternating (100) layers, 5.3 Å apart.", "This is the lowest state found from nine collinear starts. The list's distances and energies, per Ag, are from rougher runs with fewer k-points, on the structure relaxed from parallel spins. With the full k-points, and relaxed only where that promised a gain, this state lies 5.2 meV per Ag below parallel spins. Relaxing this order promised next to no gain, so its structure is the one to which the parallel start relaxed. The list leaves out further states, from −2.7 up.", "Without a U, the gap in r²SCAN of a compound with moments on an open d shell can be several times too narrow."]}}